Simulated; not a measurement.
{"formula": "AuHI", "space_group": "Fmmm", "property": "effective masses", "method": {"name": "r²SCAN+rVV10 without spin–orbit coupling or phonons, as the bare bands' conductivity masses, averaged over each edge's carriers at 300 K", "program": "The DFT code and BoltzTraP2 26.3.1", "known_error": "In our tests against HSE06 with spin–orbit coupling, r²SCAN's mean masses were 8% off for the electrons of 12 semiconductors and 13% off for the holes of nine, which were mostly too light."}, "notes": ["A carrier's mass is the harmonic mean over directions.", "The distance to the next band is the least at one k-point, among the states within 0.1 eV of the edge.", "Spin–orbit coupling on its heavy atoms can change the masses markedly.", "Coordinates of k are in the reciprocal axes of the conventional cell.", "The remaining notes are on the crystal's structure and ground state.", "In our tests on compounds of Rh, Ir, Pd, Pt or Au with oxygen or a halogen, the gap in r²SCAN+rVV10 was typically 30 to 50% narrower than HSE06's, which may itself be too wide."], "structure": {"cell": {"a": 6.516, "b": 6.653, "c": 12.819}, "sites": [["Au", "8g", 0.2093, 0, 0], ["H", "8i", 0, 0, 0.0836], ["I", "8i", 0, 0, 0.347]], "relaxed_in": "r²SCAN+rVV10", "starting_structure": "a calculated one from the Alexandria database"}, "values": {"electron_mass_mₑ": 0.5, "electron_masses_by_direction_mₑ": {"along a": 0.32, "along c": 0.5, "along b": 1.1}, "electron_density_of_states_mass_mₑ": 0.57, "effective_density_of_conduction_states_at_300_K_per_cm3": 1.1e+19, "conduction_bottom_at": "zone-boundary point k = (1, 0, 0)", "distance_to_the_next_conduction_band_eV": 0.1, "hole_mass_mₑ": 0.55, "hole_masses_by_direction_mₑ": {"along a": 0.31, "along c": 0.49, "along b": 6.0}, "hole_density_of_states_mass_mₑ": 1.5, "effective_density_of_valence_states_at_300_K_per_cm3": 4.5e+19, "valence_top_at": "near k = (0.43, 0, 0)", "distance_to_the_next_valence_band_eV": 0.71}, "ground_state": {"method": "r²SCAN+rVV10", "program": "dft", "energy_above_hull_meV_per_atom": 24, "magnetic_order": "none"}, "run_times": {"this_property": ["r²SCAN+rVV10 single point with band energies, 2 runs (6 atoms, 75 k-points): 7 s (bands at 1 k-point) and 17 s (bands at 79 k-points) on 4 vCPUs (Intel Xeon).", "r²SCAN+rVV10 single point with band energies, 5 runs (6 atoms, 75 k-points): from 6 s (bands at 185 k-points) to 11 s (bands at 320 k-points) on 16 vCPUs (Intel Xeon), summing to 42 s.", "BoltzTraP2, band interpolation and Boltzmann transport (6 atoms, 3 bands, 778 irreducible k-points): 33 s on 4 vCPUs (Intel Xeon).", "Together these used 15 vCPU-minutes."]}}